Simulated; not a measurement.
{"formula": "Mg2AgAu5", "space_group": "Pbam", "property": "orbital make-up of the electronic states", "method": {"name": "r²SCAN, with Löwdin's projections of the states", "program": "our DFT code", "known_error": "In our tests on 61 crystals, our DFT code and VASP agreed within 0.05 eV on a centre and 1 point on a share nine times in ten, but another choice of orbitals often changes a share by 10 to 60% of itself, and typically moves a centre by 0.1 eV, or by 0.3 for an early metal's d and 0.7 for a metal's p."}, "notes": ["Our DFT code projects the states on free atoms' orbitals, made orthogonal by Löwdin's method, and our own script averages over energy, so counts and shares are approximate.", "A shell's centre is the mean energy of the middle 80% of its filled states, over all its element's atoms, and its marks are the means around their 10% and 90% points. Its count includes its share of the bonds, so a formally empty shell has one too.", "Energies are from the Fermi level, and states are counted down to −12 eV. A shell may have gaps between its marks, so its centre is a mean and needn't be a level. Weight in a distant band can pull a mark far out, and the centre too.", "Densities of states are of both spins, and are converged to about 5%, except beside narrow peaks and in dips. Those at the Fermi level are averaged over about 0.1 eV, so beside a steep edge they take in its tail.", "These states are calculated without spin–orbit coupling, which would split Au 5d."], "caution": "Some of these results are doubtful; see the notes after them.", "values": {"filled_shells": {"Ag 4d": {"electrons_per_atom": 9.9, "centre_eV": -5.07, "lower_mark_eV": -6.5, "upper_mark_eV": -3.4}, "Au 5d": {"electrons_per_atom": 9.8, "centre_eV": -4.82, "lower_mark_eV": -6.5, "upper_mark_eV": -3.1}}, "states_at_the_fermi_level_per_eV_per_atom": 0.28, "mean_states_per_eV_per_atom_in_ranges_from_the_fermi_level": {"−1.5 to 0 eV": 0.25, "−0.3 to 0 eV": 0.3, "0 to 0.3 eV": 0.28, "0 to 1.5 eV": 0.27}, "shares_at_the_fermi_level_percent": {"Au 5d": 18, "Ag 4d": 2, "the rest": 80}, "states_at_the_fermi_level_per_eV_per_atom_of_its_element": {"Ag 4d": 0.052, "Au 5d": 0.078}}, "structure": {"cell": {"a": 5.767, "b": 11.565, "c": 4.152}, "sites": [["Mg", "4g", 0.2379, 0.3709, 0], ["Ag", "2b", 0, 0, 0.5], ["Au", "2d", 0, 0.5, 0.5], ["Au", "4g", 0.2388, 0.1208, 0], ["Au", "4h", 0.0084, 0.7507, 0.5]], "relaxed_in": "r²SCAN", "starting_structure": "a calculated one from the Alexandria database"}, "ground_state": {"method": "r²SCAN", "program": "our DFT code", "energy_above_hull_meV_per_atom": 16, "magnetic_order": "none"}, "notes_on_the_results": {"notes": ["Within 1.5 eV of the Fermi level the density of states, per eV and atom and averaged over about 0.1 eV, is highest (0.32) at −0.25 eV. Within 1.5 eV of the Fermi level it is lowest (0.14) at −1.20 eV.", "The rest of the states lies in shells that aren't named, such as most elements' outer s, or in no orbital, as between the atoms. At the Fermi level it is so large that the named shells are a poor description. Most metals' empty p shells aren't projected on, so their neighbours' counts and shares take in part of that weight."]}, "run_times": {"this_property": ["Our DFT code, r²SCAN single point with density of states (16 atoms, 162 k-points, 1,152-point k-mesh for the density of states): 46 s on 16 vCPUs (AMD EPYC)."]}}